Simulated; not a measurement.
{"material": "P-3m1 Sc₂C(0001) on I4₁md NbP(101)", "family": "joints between two conductors", "design": {"substrate": "NbP", "film": "Sc2C", "fit": 1}, "method": "One abrupt interface between two stoichiometric slabs in vacuum, at 0 K, with the film strained to the substrate. Indices are on the axes of each space group's standard setting. Each crystal was relaxed beforehand in r²SCAN+rVV10 in VASP. The learned potential PET-MAD ranked its faces and endings, and with D3 chose the arrangement, and but for magnetic metals and some other magnets set the film's thinning and inner displacements and each slab's far face, which DFT holds as they are. r²SCAN+rVV10 in our DFT code (PAW, 480 eV, dipole correction) relaxed up to 6 Å on each side of the interface, and the same atoms of each slab alone, for up to three pairs of endings. The values are those of the pair with the highest work of separation less the cost of its two cuts, which is the potential's less what the bare slabs gain in DFT.", "check_against_measurements": {"summary": "The works were compared with published values for 30 pairs. The 6 pairs of solid elements, whose values rest on estimated surface energies, were 0.27 J/m² off (root mean square), but the 24 of a metal on a carbide, nitride or boride, mostly measured as liquid drops and then raised by 28% (the median by which the solid metals' calculated surface energies exceed their liquids' measured surface tensions), were 1.3 J/m² too high on average, and their differences hardly beat predicting none (1.15 against 1.26 J/m²). The work functions of 41 faces, nearly all of elements, were 0.31 eV off, and 0.11 eV too low on average. Works between other compounds, and the distance, are unchecked. About a fifth of the library was added after this comparison: most of its magnets, ordered alloys and semimetals, every crystal of over 24 atoms, and those with Pr, Nd or a noble gas.", "properties": {"work of separation": {"bar": "missed, with an error in a change of 1.18 J/m², against a bar of 0.45 and 1.44 for predicting no change", "least_change_taken_as_resolved": "1.45 J/m²"}, "contact potential": {"bar": "missed, with an error in a change of 0.41 eV, against a bar of 0.30 and 0.82 for predicting no change", "least_change_taken_as_resolved": "0.45 eV"}}}, "warnings": ["Nothing tests how far the two crystals would react in time, or whether this interface could be grown. Other faces, endings or oxygen contents can give very different values."], "caution": "Some of these results are doubtful; see the notes after them.", "substrate": {"formula": "NbP", "space_group": "I4_1md", "lattice_lengths_A": [3.334, 3.334, 11.399], "face": "(101)", "cells_in_the_ending": 1, "outer_planes_before_relaxing": "P, P at 0.8 Å, Nb at 1.3 Å, Nb at 2.1 Å", "on_the_relaxed_bare_face": "each element's outermost atom lies at a depth of 0.0 Å for P and 1.2 Å for Nb", "bare_work_function_eV": 5.48}, "film": {"formula": "Sc2C", "space_group": "P-3m1", "lattice_lengths_A": [3.322, 3.322, 5.645], "face": "(0001)", "cells_in_the_ending": 1, "outer_planes_before_relaxing": "Sc, C at 1.2 Å, Sc at 2.5 Å", "on_the_relaxed_bare_face": "each element's outermost atom lies at a depth of 0.0 Å for Sc and 1.1 Å for C", "note": "The lattice lengths are the unstrained crystal's, and the bare levels the strained film's.", "bare_work_function_eV": 4.15}, "fit": "4 cells of Sc₂C(0001) on 2 of NbP(101), with [11-20] along [010], in 39.6 Å² and 68 atoms; the film is strained by +3.2% and +0.4% in the plane and +0.4% along its normal", "values": {"work_of_separation_J_per_m2": 4.19, "shortest_distance_across_A": 2.51, "contact_potential_eV": -1.33}, "standard_errors": {}, "definitions": {"work_of_separation_J_per_m2": "The energy to part the interface into two relaxed slabs, with the film still strained.", "shortest_distance_across_A": "The shortest distance between an atom of the substrate and one of the film.", "contact_potential_eV": "The film's work function less the substrate's, on the bare faces that join."}, "search": ["the learned potential PET-MAD, with D3's dispersion, relaxed 32 placings of 2 pairs of endings, and has a work of separation of 4.33 J/m² for this one", "NbP ends, before relaxing and in one cell of its face, in P, P at 0.8 Å, Nb at 1.3 Å, Nb at 2.1 Å", "Sc₂C ends, before relaxing and in one cell of its face, in Sc, C at 1.2 Å, Sc at 2.5 Å"], "other_endings": ["in the same DFT with NbP ending in P, Nb at 0.5 Å, Nb at 1.3 Å, P at 2.4 Å, which ranks 0.84 J/m² behind: contact potential −0.34 eV and work of separation 3.17 J/m², with a bare work function of 4.49 eV for NbP and Sc–P nearest across (its joined cell's furthest atom, of Sc, moved 1.97 Å; less sure, for a rearranged joined cell and a rearranged bare slab)"], "bonding": "shortest distance across 2.51 Å (Sc–P, the film's atom first); contacts within 1.17 times their covalent radii and 0.7 Å of both atoms' shortest: Sc–P 30.3 per nm² at 2.51–3.18 Å, Sc–Nb 2.5 per nm² at 3.17 Å", "structure": {"cell_A": [[3.334, 0.0, 0.0], [0.0, 11.876, 0.0], [0.0, 0.0, 40.32]], "symbols": "Nb Nb P P Nb Nb P P Nb Nb P P Nb Nb P P Nb Nb P P Nb Nb P P Nb Nb P P Nb Nb P P Sc C Sc Sc C Sc Sc C Sc Sc C Sc Sc C Sc Sc C Sc Sc C Sc Sc C Sc Sc C Sc Sc C Sc Sc C Sc Sc C Sc", "substrate_atoms": 32, "positions_from_the_learned_potential_A": [[3.33, 5.78, 6.97], [0.0, 2.27, 7.66], [1.67, 4.18, 7.93], [1.67, 1.04, 9.02], [0.0, 4.62, 9.92], [0.0, 1.45, 10.82], [1.67, 3.29, 11.3], [1.67, 0.03, 12.11], [3.33, 3.67, 13.17], [0.0, 0.49, 13.94], [1.67, 2.32, 14.54], [3.33, 5.08, 15.34], [0.0, 2.76, 16.39], [1.67, 5.6, 17.21], [1.67, 1.35, 17.82], [3.33, 4.15, 18.4], [1.67, 11.72, 6.97], [1.67, 8.21, 7.66], [0.0, 10.12, 7.93], [0.0, 6.98, 9.02], [1.67, 10.56, 9.92], [1.67, 7.39, 10.82], [3.33, 9.23, 11.3], [0.0, 5.97, 12.11], [1.67, 9.61, 13.17], [1.67, 6.42, 13.99], [3.33, 8.25, 14.56], [1.67, 10.97, 15.2], [1.67, 8.74, 16.43], [3.33, 11.52, 16.95], [3.33, 7.49, 17.97], [1.67, 10.34, 18.35], [3.33, 11.74, 33.35], [1.66, 0.85, 32.22], [1.66, 10.75, 30.95], [3.32, 11.78, 27.96], [1.65, 0.89, 26.74], [1.65, 10.78, 25.52], [1.66, 0.88, 22.44], [3.32, 1.87, 21.29], [3.33, 11.73, 20.04], [1.66, 8.77, 33.35], [3.33, 9.76, 32.22], [3.33, 7.78, 30.95], [1.65, 8.81, 27.96], [3.32, 9.79, 26.74], [3.32, 7.82, 25.52], [3.33, 9.79, 22.51], [1.66, 10.77, 21.39], [1.66, 8.58, 20.12], [3.33, 5.8, 33.35], [1.66, 6.79, 32.22], [1.66, 4.81, 30.95], [3.32, 5.84, 27.96], [1.65, 6.83, 26.74], [1.65, 4.85, 25.52], [1.66, 6.79, 22.64], [3.33, 7.78, 21.49], [3.33, 5.84, 20.24], [1.66, 2.83, 33.35], [3.33, 3.82, 32.22], [3.33, 1.84, 30.95], [1.65, 2.87, 27.96], [3.32, 3.86, 26.74], [3.32, 1.88, 25.52], [3.33, 3.78, 22.54], [1.66, 4.86, 21.48], [1.67, 2.92, 20.03]], "relaxed_positions_A": [[3.33, 5.78, 6.97], [0.0, 2.27, 7.66], [1.67, 4.18, 7.93], [1.67, 1.04, 9.02], [0.0, 4.62, 9.92], [0.0, 1.45, 10.82], [1.67, 3.29, 11.3], [1.67, 0.03, 12.11], [3.33, 3.67, 13.17], [0.0, 0.49, 13.95], [1.67, 2.32, 14.53], [3.33, 5.07, 15.34], [0.0, 2.77, 16.41], [1.67, 5.61, 17.22], [1.67, 1.35, 17.88], [3.33, 4.15, 18.43], [1.67, 11.72, 6.97], [1.67, 8.21, 7.66], [0.0, 10.12, 7.93], [0.0, 6.98, 9.02], [1.67, 10.56, 9.92], [1.67, 7.39, 10.82], [3.33, 9.23, 11.3], [0.0, 5.97, 12.11], [1.67, 9.61, 13.17], [1.67, 6.43, 13.99], [3.33, 8.25, 14.56], [1.67, 10.96, 15.21], [1.67, 8.74, 16.45], [3.33, 11.56, 16.98], [3.33, 7.45, 17.98], [1.67, 10.35, 18.36], [3.34, 11.78, 33.49], [1.67, 0.9, 32.36], [1.68, 10.79, 31.1], [3.33, 11.82, 28.11], [1.67, 0.93, 26.89], [1.66, 10.83, 25.66], [1.67, 0.9, 22.54], [3.33, 1.87, 21.36], [3.33, 11.74, 20.14], [1.67, 8.82, 33.49], [3.34, 9.8, 32.36], [3.34, 7.82, 31.1], [1.66, 8.85, 28.11], [3.33, 9.84, 26.89], [3.33, 7.86, 25.66], [3.33, 9.79, 22.6], [1.66, 10.79, 21.46], [1.67, 8.6, 20.17], [3.34, 5.85, 33.49], [1.67, 6.84, 32.36], [1.68, 4.86, 31.1], [3.33, 5.88, 28.11], [1.67, 6.87, 26.89], [1.66, 4.89, 25.66], [1.67, 6.8, 22.7], [3.33, 7.8, 21.51], [3.33, 5.85, 20.29], [1.67, 2.88, 33.49], [3.34, 3.87, 32.36], [3.34, 1.89, 31.1], [1.66, 2.91, 28.11], [3.33, 3.9, 26.89], [3.33, 1.92, 25.66], [3.33, 3.81, 22.62], [1.67, 4.87, 21.52], [1.67, 2.94, 20.1]], "largest_force_eV_per_A": 0.009}, "notes_on_the_results": {"warnings": ["The joined cell has rearranged, moving an atom of Sc in Sc₂C by 2.0 Å, and another search could end elsewhere.", "Alone, the slab of Sc₂C has rearranged, moving an atom of Sc by 1.9 Å, much as in the joined cell. Its bare levels are that slab's, and the work is measured against it."]}, "run_times": ["structure search with the learned potential PET-MAD and D3 (68 atoms): 88 s on 16 vCPUs (AMD EPYC).", "r²SCAN+rVV10 relaxation of a slab in our DFT code, 3 runs (32 to 68 atoms): 30 to 239 s each on 16 vCPUs (AMD EPYC).", "r²SCAN+rVV10 single point of a slab in our DFT code, 3 runs (32 to 68 atoms): 45 to 162 s each on 16 vCPUs (AMD EPYC, Intel Xeon).", "r²SCAN+rVV10 relaxation of a slab in our DFT code (36 atoms): 168 s on 16 vCPUs (Intel Xeon).", "r²SCAN+rVV10 single point of a slab in our DFT code, 2 runs (36 to 68 atoms): 73 to 656 s each on 16 vCPUs (AMD EPYC, Intel Xeon).", "r²SCAN+rVV10 relaxation of a slab in our DFT code (68 atoms): 611 s on 16 vCPUs (AMD EPYC)."]}